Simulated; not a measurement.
{"formula": "ScRu2Si", "space_group": "P4/mmm", "property": "plasma frequency and Fermi velocity", "method": {"name": "r²SCAN", "program": "The DFT code and BoltzTraP2 26.3.1", "known_error": "In our tests on 28 metals, its plasma frequencies missed the measured ones by 13% in the median and were mostly too high, most of all in the magnets Fe and FeSn, at 1.7 and 2.6 times the measured."}, "notes": ["BoltzTraP2 interpolated the bands from 336 irreducible k-points. The sums over the Fermi surface are at 300 K, without spin–orbit coupling. The plasma frequency is Drude's, unscreened. All electrons are taken to have one mean free path λ, which isn't calculated. Correlations that make electrons heavier are left out."], "values": {"plasma_frequency_eV": 5.36, "rms_fermi_velocity_1e5_m_per_s": 5.95, "resistivity_times_mean_free_path_1e-16_ohm_m2": 10.8, "lowest_plasma_frequency_eV": 5.2, "highest_plasma_frequency_eV": 5.66, "resistivity_times_mean_free_path_along_best_axis_1e-16_ohm_m2": 9.55, "resistivity_times_mean_free_path_along_worst_axis_1e-16_ohm_m2": 11.6}, "structure": {"cell": {"a": 4.254, "c": 3.095}, "sites": [["Sc", "1a", 0, 0, 0], ["Ru", "2e", 0, 0.5, 0.5], ["Si", "1c", 0.5, 0.5, 0]], "relaxed_in": "r²SCAN", "starting_structure": "a calculated one from the Alexandria database"}, "ground_state": {"method": "r²SCAN", "program": "dft", "energy_above_hull_meV_per_atom": 30, "magnetic_order": "none"}, "notes_on_the_results": {"notes": ["The plasma frequency is 5.20 eV in the ab plane and 5.66 along c, with a root mean square of 5.36. On their own k-mesh, these sums have 0.43 states per eV and atom at the Fermi level.", "The resistivity times λ is 11.6 × 10⁻¹⁶ Ω m² in the ab plane and 9.55 along c, with a harmonic mean of 10.8."]}, "run_times": {"this_property": ["r²SCAN single point with band energies, 3 runs (4 atoms, 784 k-points): from 8 s (bands at 135 k-points) to 26 s (bands at 320 k-points) on 4 vCPUs (Intel Xeon), summing to 43 s.", "BoltzTraP2, band interpolation and Boltzmann transport, 2 runs (4 atoms, 4 bands): 8 s (135 irreducible k-points) and 9 s (336 irreducible k-points) on 4 vCPUs (AMD EPYC).", "Together these used 4.0 vCPU-minutes."]}}